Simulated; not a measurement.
{"formula": "La3Pd7Au2", "space_group": "R-3m", "property": "optical response and colour of a metal", "method": {"name": "r²SCAN", "program": "dft", "known_error": "In our tests on 21 metals, its reflectance near 633 nm missed the measured one by 4 percentage points in the median, but by 19 to 28 in copper, TiN and AuAl₂, and in an earlier test by 38 in VN."}, "notes": ["The spectrum is that of independent particles, without local fields or spin–orbit coupling. The free electrons' damping isn't calculated, but taken as 0.1 eV. The transitions between bands are smeared by 0.1 eV, and their lifetimes, which would smooth peaks and dips, are left out.", "A reflectance is a flat surface's at normal incidence, and the colour is that of its mirror reflection in daylight. They and ε are means over polarisations. The film is free-standing and has that mean ε, and the sunlight is AM1.5G. The sphere is far smaller than the wavelength, and a value for a range is a mean over photon energy.", "r²SCAN misplaces the f levels of La, so the transitions from or to them are unreliable.", "The lowest plasmon is taken as the first energy at which ε₁ rises through zero with an ε₂ under 2, or under 5 if that zero is sharp. The strongest peak of energy loss can lie far higher. Over 8 eV ε₁ often grazes zero, so the plasmon can be many eV wide, and another zero could have counted. Its energy hasn't been tested against measurement."], "values": {"unscreened_plasma_energy_of_free_electrons_eV": 2.65, "least_unscreened_plasma_energy_over_polarisations_eV": 2.17, "polarisation_of_plasmon_and_onset": "along c", "lowest_plasmon_eV": 8.84, "interband_onset_eV": null, "reflectance_percent": {"450 nm": 53, "550 nm": 54, "633 nm": 55, "650 nm": 55}, "permittivity_at_633_nm": {"ε1": 0.08, "ε2": 21}, "interband_ε2": {"0.5 eV": 86, "0.75 eV": 48, "1 eV": 30, "1.25 eV": 30, "1.5 eV": 29, "2 eV": 20, "3 eV": 15, "5 eV": 7.7}, "colour_CIELAB": {"L*": 79, "a*": 0, "b*": 1, "C*": 1}, "sunlight_absorbed_by_an_opaque_piece_percent": 42, "daylight_through_a_10_nm_film_percent": 23, "width_of_hyperbolic_range_eV": 0.0, "absorption_of_a_small_sphere_in_water_um2_per_um3": {"400 to 700 nm": 15, "700 to 1350 nm": 4.7}, "mean_interband_ε2_from_800_to_2500_nm": 40}, "structure": {"cell": {"a": 5.502, "c": 27.059}, "sites": [["La", "3a", 0, 0, 0], ["La", "6c", 0, 0, 0.1382], ["Pd", "3b", 0, 0, 0.5], ["Pd", "18h", 0.1653, 0.8347, 0.2484], ["Au", "6c", 0, 0, 0.3334]], "relaxed_in": "r²SCAN", "starting_structure": "a calculated one from the Alexandria database"}, "ground_state": {"method": "r²SCAN", "program": "dft", "energy_above_hull_meV_per_atom": 47, "magnetic_order": "none"}, "notes_on_the_results": {"notes": ["The free electrons' plasma energy is 2.65 eV (2.2 across c and 3.4 along c). The plasmon is given for light polarised along c, where the crystal conducts best. With the transitions between bands, the lowest plasmon lies at 8.84 eV, where that polarisation's ε₁ rises through zero and ε₂, with the free electrons' part, is 1.1.", "For light polarised along c, the ε₂ of the transitions between bands is already over 1 at 0.3 eV, the lowest energy that is looked at, so no onset is given. A clear window, in which it stays under 1 just above the plasmon, is looked for only where the plasmon lies under 5 eV.", "At 633 nm, by axis, ε is 4.8 + 21i across c and −9.3 + 22i along c. Depending on the polarisation, it reflects 51% across c and 64% along c, a contrast of 13 points.", "The absorption of a small sphere of it in water has no strong, clear peak between 0.5 and 5 eV, but rises to 70 μm² per μm³ by 5 eV. The sphere's plasmon needs ε₁ near −3.5 and a small ε₂.", "From 0.3 eV, the lowest energy that is looked at, to 2.95 eV, ε₁ is negative for one polarisation and positive for another. But to count as hyperbolic it has to be larger in size than ε₂ in both, and no such range is 0.05 eV wide. Within that stretch it comes nearest at 1.06 eV, where ε is 8.1 + 26i across c and −11 + 35i along c."]}, "run_times": {"this_property": ["r²SCAN single point with independent-particle optics (12 atoms, 256 k-points, 240 bands, k·p interpolation between the k-points): 6.0 min on 4 vCPUs (Intel Xeon)."]}}